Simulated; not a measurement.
{"step": "Mo((CH3)3CN)2(N(CH3)2)2* → Mo((CH3)3CN)2(N(CH3)2)* + N(CH3)2*", "covered_by": "H*, 16 in the cell, or 9.1 a nm²", "face": "Mo(110)", "about": "Part of a network of reactions for the thermal atomic layer deposition of Mo on itself. The slab was cut from the crystal at rev-vdW-DF2's lattice (a = 3.149 Å), and is 6.7 Å thick, with its lowest 50% of atoms held. In rev-vdW-DF2's tests of this slab with Cl, CO and an adatom, a finer k-mesh than the energies' moved an energy of adsorption by up to 0.03 eV (1.5%), a wider cell (where the site was the same) by 0.02 eV (0.8%), and more held layers by 0.02 eV (0.9%), where the percentages are of those energies' mean size. ", "method": "Plane-wave PAW DFT in our DFT code. rev-vdW-DF2 made the structures and vibrations, from starts that learned potentials proposed, and r²SCAN+rVV10, optB88-vdW and RPBE are single points on those structures. optB88-vdW is close kin to rev-vdW-DF2, so their agreement shows little. RPBE has no dispersion, so it binds large fragments too weakly, to the slab and to each other. A star marks what is adsorbed. Energies are electronic, with no zero-point energy unless they say so. PET-MAD ran with D3 dispersion. The slab is Mo100, with its lowest 50 atoms held, in a cell of 1.75 nm² by 27.5 Å, with a dipole correction. Its k-mesh is 2×2 shifted for structures and 3×3 for energies, which are extrapolated from a Gaussian smearing of 0.2 eV. Each energy had a search for lower electronic states. rev-vdW-DF2's also tested for a magnet, and the other methods have spin only where it found one. In a bond or a structure the slab's atoms are marked (s) and the layer's (l), and z is from the slab's highest atom under the layer alone. Atoms count as bonded within 1.22 times the sum of their covalent radii plus 0.1 Å, and hollows of different stacking aren't told apart. Wavenumbers are with the slab held still, so by the reduced mass the stretch of a bond to one of its atoms is too low, by up to about half where that atom is much the lighter. The layer is held still too, so the stretch of a heavy atom's bond to one of its light atoms can be several times too low. The layer's copies are spectators, and whatever the equation names is added to them. Every structure has that same count, which stay whole on the slab but are arranged anew, and its energy is taken against the layer alone, as its own search arranged it, which needn't be the lowest way. What is added can squeeze the spectators into the rest of a small cell, which can cost more than on a wide face at this coverage. Only a metal atom that is added, bare or in a complex, may bond to spectators, and not if one of its ligands is their like. Any other bond to one counts as another species, and so as another step. Whether such a layer would form, or last at a process's temperature, isn't tested here. Each reactant and product is at its lowest found, in a cell of its own with the whole layer. But Mo((CH3)3CN)2(N(CH3)2)2* was sought by landing the free molecule, so a lower form may lie behind a barrier. A path may pass through such a form, and the values still count from the given one.", "the_layer_alone_in_rev-vdW-DF2": {"copies_by_their_bonds": {"H to 3 Mo": 16}}, "search": "The learned potential PET-MAD began 18 scans and 40 guesses with the bonds half made, tried tops in 96 further arrangements of the spectators, and refined the lowest. DFT tried 2 of its lowest paths, and a lower one may exist. Moves between sites, of the spectators too, are taken to be faster than the step.", "known_errors": ["Against 15 barriers of small molecules on Ru, Rh, Ir and NiAl, derived from measurements (three are those of functionals that match molecular beams, one of them RPBE), the mean absolute error was 0.41 eV (46% of the mean size) in rev-vdW-DF2, 0.50 (55%) in r²SCAN+rVV10, 0.35 (39%) in optB88-vdW and 0.16 (18%) in RPBE. On average rev-vdW-DF2 put the 7 from the gas 0.56 eV (77%) too low, the 5 splittings on the surface 0.29 eV (31%) too low and the 3 recombinations 0.28 eV (22%) too high. In rev-vdW-DF2, 29 differences between them of over 0.2 eV (0.87 on average) were 58% off, and 86% had the right sign. So rev-vdW-DF2 missed our pass mark (0.2 eV and 25%, with differences under 50% off and 85% right in sign). RPBE met it. Trends between faces are barely tested. No measured case had a halogen, a precursor or a large ligand, or was on Mo or a silicide.", "In all 26 whole reactions that were checked against tabulated enthalpies (of metal halides, carbonyls and RuO₄), all four methods put the way from the gaseous precursor to the film too far uphill, by a mean 1.6 to 1.9 eV a molecule (47% to 57% of the mean size). Their spread doesn't show this error, and how it's shared among the steps is unknown.", "That check is of clean faces. Among spectators only two values were checked, water's binding among O on Ru and CO's barrier to burning among O on Rh (with 0.44 of a layer, against the measured 0.5), and the mean absolute error was 0.18 eV (20% of the mean size) in rev-vdW-DF2, 0.33 (37%) in r²SCAN+rVV10, 0.18 (21%) in optB88-vdW and 0.27 (30%) in RPBE. These are too few for a pass.", "A lower arrangement may exist. A fragment that is no step's reactant has seldom had such a start.", "Of 161 random states and tops on covered faces, a search twice as long from another seed found one lower by over 0.1 eV for 29 (18%), by 1.12 eV at most, and only a higher one for 25. It found one for 1 of the 2 that had none.", "In 14 random cases with no spin in the narrower cells, VASP's r²SCAN+rVV10 gave the saddles' heights over their two ends within 0.008 eV of this program's on average (1.0% of their mean size), and 0.04 eV at worst."], "outcome": "The top is a saddle that was converged on DFT's forces, with a negative curvature along its mode. DFT relaxations from its two sides gave the structures before and after it. Those could stop at 0.05 eV/Å, so either may be a shelf and no true minimum.", "top_above_the_reactants_eV": {"covered": {"rev-vdW-DF2": 0.69, "r²SCAN+rVV10": 0.72, "optB88-vdW": 0.66, "RPBE": 0.63, "range": "0.09 eV, 13% of their mean size (0.06 eV without RPBE)"}, "clean": {"rev-vdW-DF2": 0.71, "r²SCAN+rVV10": 0.74, "optB88-vdW": 0.68, "RPBE": 0.64}}, "top_above_the_free_molecule_eV": {"covered": {"rev-vdW-DF2": -3.48, "r²SCAN+rVV10": -4.08, "optB88-vdW": -3.55, "RPBE": 0.82, "range": "4.90 eV, 164% of their mean size (0.60 eV without RPBE)", "signs": "differ, but only by RPBE's"}, "clean": {"rev-vdW-DF2": -3.97, "r²SCAN+rVV10": -4.54, "optB88-vdW": -4.01, "RPBE": 0.21}}, "rise_of_the_top_from_the_clean_face_eV": {"rev-vdW-DF2": 0.49, "r²SCAN+rVV10": 0.46, "optB88-vdW": 0.46, "RPBE": 0.61, "range": "0.15 eV, 30% of their mean size (0.03 eV without RPBE)", "signs": "agree"}, "entrance": "PET-MAD pressed the molecule through the layer onto the slab and lifted it off in several ways, and DFT relaxed only the highest point of the lowest one or two, with the height of its centre held and springs that keep its bonds from stretching far, which can raise it. A point whose layer then moved by over 0.8 Å is passed over, so the easiest way in may be lower. It lay 2.8 Å from the slab, and at -0.58 eV against the free molecule in rev-vdW-DF2. So no clear barrier over the gas was seen, but the potential may hide one further in.", "rates": {"about": "By transition-state theory, at kT/h over the highest in free energy of the top and the two sides, with no tunnelling, diffusion or count of equivalent paths. Where two fragments meet, a constant is per site, and is to be multiplied by both coverages. The adsorbate's atoms vibrate harmonically on a rigid slab, with imaginary modes and those under 50 cm⁻¹ raised to that, which understates the entropy of what is loosely bound. They leave out the layer's own vibrations and the entropy of its arrangements. The products apart have no energy here, so no rise to them is counted.", "°C": [200, 300, 400], "forward": {"rev-vdW-DF2_zero_point_change_to_the_top_eV": -0.03, "rev-vdW-DF2_prefactor_over_the_top_at_300_°C_per_s": "9.7e+12", "log10_rate_constant_per_s": {"rev-vdW-DF2": [5.9, 7.2, 8.1], "r²SCAN+rVV10": [5.6, 6.9, 7.9], "optB88-vdW": [6.3, 7.5, 8.3], "RPBE": [6.5, 7.7, 8.5], "range": [0.9, 0.8, 0.6], "range_without_RPBE": [0.7, 0.6, 0.4]}}, "from_the_gas": {"about": "Of an ideal gas that is trapped at every collision, and then either leaves or takes this step, on 15 sites a nm². It assumes a free way to where the path begins, which may be a ready hole in the layer, so the real chance may be orders of magnitude lower.", "collisions_per_site_and_s_at_10_Pa": [4500.0, 4100.0, 3700.0], "log10_chance_per_collision_if_the_way_in_is_free": {"rev-vdW-DF2": [0.0, 0.0, 0.0], "r²SCAN+rVV10": [0.0, 0.0, 0.0], "optB88-vdW": [0.0, 0.0, 0.0], "RPBE": [-20.3, -18.8, -17.6], "range": [20.3, 18.8, 17.6], "range_without_RPBE": [0.0, 0.0, 0.0]}}}, "in_rev-vdW-DF2": {"apart": {"Mo((CH3)3CN)2(N(CH3)2)2*": "Mo to 4 Mo; N to 1 Mo (×4)"}, "along_the_path": {"before": {"eV_against_the_top_on_the_structures_mesh": -0.7, "parting_Mo1–N34_Å": 2.19, "bonded": "Mo to 4 Mo; N to 1 Mo (×4)"}, "top": {"eV_against_the_top_on_the_structures_mesh": 0.0, "parting_Mo1–N34_Å": 2.81, "bonded": "Mo to 4 Mo; N to 1 Mo (×3); N to 2 Mo"}, "after": {"eV_against_the_top_on_the_structures_mesh": -0.16, "parting_Mo1–N34_Å": 3.37, "bonded": "Mo to 4 Mo; N to 1 Mo (×3); N to 2 Mo"}}, "at_the_top": {"bonds_to_the_slab_Å": {"Mo1–Mo(s)": [2.65, 2.69, 2.77, 2.81], "N15–Mo(s)": [1.99], "N29–Mo(s)": [1.98], "N34–Mo(s)": [2.26, 2.58], "N43–Mo(s)": [2.19]}, "own_bonds_Å": {"C2–C6": 1.54, "C6–C7": 1.54, "C6–C11": 1.54, "Mo1–N15": 2.05, "C6–N15": 1.49, "C16–C20": 1.54, "C20–C21": 1.54, "C20–C25": 1.54, "Mo1–N29": 2.06, "C20–N29": 1.49, "C30–N34": 1.47, "N34–C35": 1.47, "Mo1–N43": 2.15, "C39–N43": 1.47, "N43–C44": 1.46}, "bader_charge_e": -1.55, "bader_charges_e": {"Mo1": 1.08, "C2": 0.02, "C6": 0.35, "C7": 0.01, "C11": 0.02, "N15": -1.12, "C16": 0.02, "C20": 0.35, "C21": 0.02, "C25": 0.01, "N29": -1.13, "C30": 0.29, "N34": -1.11, "C35": 0.29, "C39": 0.29, "N43": -1.08, "C44": 0.28}, "work_function_eV": {"the_layer_alone": 4.84, "with_it": 3.58}, "wavenumbers_cm-1": "216i 65 74 81 91 102 104 118 121 128 149 170 174 182 188 191 197 199 209 214 219 225 230 241 252 259 265 276 287 293 295 299 341 354 357 375 382 386 402 406 450 486 490 500 518 524 530 544 550 762 769 882 885 885 887 894 901 909 913 926 932 991 993 997 1000 1003 1012 1061 1061 1094 1107 1112 1115 1136 1141 1168 1172 1175 1179 1187 1191 1326 1326 1329 1332 1339 1357 1360 1360 1368 1391 1398 1401 1406 1409 1412 1416 1417 1419 1425 1428 1429 1433 1438 1439 1442 1449 1459 1469 1471 1480 2817 2822 2824 2875 2879 2892 2895 2899 2903 2919 2921 2922 2925 2928 2930 2942 2944 2982 2985 2990 2991 2994 2995 2998 3000 3026 3059 3061 3068 3073", "to_the_nearest_spectators_Å": ["H41–H(l) 2.11", "H13–H(l) 2.14", "H38–H(l) 2.15"], "structure_Å": "Mo1 0.00 0.00 2.10; C2 -2.41 3.22 3.59; H3 -3.09 3.54 4.40; H4 -2.80 3.64 2.65; H5 -1.43 3.68 3.79; C6 -2.36 1.68 3.53; C7 -1.62 1.15 4.78; H8 -1.60 0.05 4.78; H9 -2.13 1.48 5.70; H10 -0.59 1.52 4.82; C11 -3.83 1.22 3.58; H12 -3.94 0.14 3.76; H13 -4.35 1.47 2.65; H14 -4.35 1.74 4.40; N15 -1.65 1.19 2.31; C16 3.91 -1.04 3.51; H17 4.01 0.05 3.50; H18 4.44 -1.45 2.64; H19 4.43 -1.41 4.41; C20 2.45 -1.53 3.53; C21 2.54 -3.06 3.67; H22 1.58 -3.53 3.93; H23 3.26 -3.32 4.46; H24 2.90 -3.50 2.73; C25 1.74 -0.94 4.76; H26 2.24 -1.26 5.69; H27 0.69 -1.27 4.82; H28 1.75 0.16 4.74; N29 1.72 -1.11 2.30; C30 0.75 3.28 2.65; H31 0.52 2.83 3.64; H32 -0.23 3.50 2.18; H33 1.29 4.22 2.83; N34 1.53 2.34 1.84; C35 2.77 2.08 2.58; H36 2.54 1.73 3.60; H37 3.41 2.98 2.67; H38 3.37 1.27 2.11; C39 -0.65 -2.94 2.89; H40 0.32 -3.19 2.45; H41 -1.34 -3.80 2.79; H42 -0.53 -2.74 3.97; N43 -1.23 -1.76 2.21; C44 -2.61 -1.69 2.67; H45 -2.68 -1.53 3.76; H46 -3.15 -0.85 2.18; H47 -3.13 -2.65 2.46; Mo(s) -1.77 1.18 0.33; Mo(s) -0.98 -1.43 0.05; Mo(s) 0.91 1.25 -0.05; Mo(s) 1.76 -1.30 0.33; Mo(s) 2.69 3.70 -0.04; H(l) -1.54 -4.89 1.00; H(l) -4.17 2.85 1.02; H(l) 4.93 0.31 0.99"}}, "notes": ["In RPBE the reactant lies above the free molecule at this structure, so barriers and rates from that state mean little there."], "run_times": ["a search for a fragment's layers with the learned potential PET-MAD (142 atoms): 2,122 s on 16 vCPUs (AMD EPYC).", "anneals by molecular dynamics, and relaxations with a learned potential, and not DFT (116 atoms): 119 s on one shared H100.", "relaxations with a learned potential, and not DFT (116 atoms): 2 s on one shared H100.", "rev-vdW-DF2 relaxation of a slab in our DFT code, 4 runs (116 atoms): 77 to 88 s each on 16 vCPUs (AMD EPYC).", "rev-vdW-DF2 single point on a slab in our DFT code, with a search for lower electronic states, 2 runs (116 atoms): 53 to 385 s each on 16 vCPUs (AMD EPYC).", "a search for a fragment's poses with the learned potential PET-MAD (147 atoms): 1,526 s on 16 vCPUs (AMD EPYC).", "a search for a step's saddles with the learned potential PET-MAD, 2 runs (147 to 163 atoms): 1,237 to 2,209 s each on 16 vCPUs (AMD EPYC).", "a search for a fragment's poses among spectators with the learned potential PET-MAD (163 atoms): 1,342 s on 16 vCPUs (AMD EPYC).", "rev-vdW-DF2 search for a saddle and its ends in our DFT code, with the learned potential PET-MAD choosing the steps (163 atoms): 1,750 s on 16 vCPUs (AMD EPYC).", "a run of our DFT code that needed more memory, 2 runs (116 to 163 atoms): 195 to 600 s each on 16 vCPUs (AMD EPYC).", "rev-vdW-DF2 single point on a slab in our DFT code, with a search for lower electronic states, 2 runs (116 to 163 atoms): 285 to 319 s each on 32 vCPUs (AMD EPYC).", "r²SCAN+rVV10 single point on a slab in our DFT code, with a search for lower electronic states, 2 runs (116 to 163 atoms): 352 to 377 s each on 16 vCPUs (AMD EPYC).", "optB88-vdW single point on a slab in our DFT code, with a search for lower electronic states, 2 runs (116 to 163 atoms): 93 to 137 s each on 16 vCPUs (AMD EPYC).", "RPBE single point on a slab in our DFT code, with a search for lower electronic states, 2 runs (116 to 163 atoms): 80 to 110 s each on 16 vCPUs (AMD EPYC).", "rev-vdW-DF2 force constants of an adsorbate by finite differences in our DFT code, 8 runs (163 atoms): 1,322 to 1,560 s each on 16 vCPUs (AMD EPYC)."]}